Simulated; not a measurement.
{"formula": "TlLaBr", "space_group": "P-3m1", "property": "refractive index and optical absorption", "method": {"name": "r²SCAN+rVV10 by independent particles, moved to HSE06's gap, without excitons, local fields, phonons or spin–orbit coupling", "program": "dft", "known_error": "In our tests on 54 crystals with direct gaps over 1.2 eV, it missed the refractive index measured below the gap by 3% on average, while Abbe numbers were about a quarter too high, and absorption near the edge was often only half the measured."}, "notes": ["In our tests on five halides of Tl or Pb, HSE06's gap with the coupling was 0.4 to 1.0 eV narrower than the measured one.", "The remaining notes are on the crystal's structure and ground state.", "Without spin–orbit coupling, the gap in r²SCAN+rVV10 of a halide of Tl or Pb is typically about 10% too narrow.", "With spin–orbit coupling a gap in r²SCAN+rVV10 is usually too narrow, so it needn't be nearer the real one than the gap without."], "caution": "Some of these results are doubtful; see the notes after them.", "structure": {"cell": {"a": 4.656, "c": 10.565}, "sites": [["Tl", "2d", "1/3", "2/3", 0.0533], ["La", "2c", 0, 0, 0.2128], ["Br", "2d", "1/3", "2/3", 0.6337]], "relaxed_in": "r²SCAN+rVV10", "starting_structure": "a calculated one from the Alexandria database"}, "values": {"refractive_index_at_long_wavelengths": 3.52, "electronic_permittivity": 12.4, "refractive_index_at_589_nm": 3.97, "refractive_index_at_589_nm_by_polarisation": {"across c": 4.14, "along c": 3.61}, "birefringence_at_long_wavelengths": 0.361, "birefringence_at_589_nm": 0.532, "abbe_number": null, "onset_of_direct_absorption_at_1_per_μm_eV": 1.37, "onset_above_band_gap_eV": 0.78, "onset_of_direct_absorption_at_10_per_μm_eV": 1.64, "direct_absorption_at_589_nm_per_μm": 56, "efficiency_of_an_ideal_solar_cell_0.5_μm_thick_by_direct_absorption_percent": 9.6}, "ground_state": {"method": "r²SCAN+rVV10", "program": "dft", "energy_above_hull_meV_per_atom": 64, "magnetic_order": "none"}, "notes_on_the_results": {"notes": ["Every transition is moved up by 0.28 eV, which makes the least direct gap 1.36 eV, as in HSE06. The band gap in HSE06 is 0.59 eV, and without phonons nothing is absorbed between the two.", "The transition across r²SCAN+rVV10's least direct gap, at A, is allowed: its Kane energy 2|p|²/m is 1.12 eV, as a mean over polarisations (1.7 across c and 0.00 along c). That is summed over the 2 transitions within about 0.03 eV of the lowest.", "Some polarisation reaches 1 per μm at 1.37 eV, and at 1.60 eV all of them do, a spread of 0.23 eV. By axis, it is first reached at 1.37 eV across c and 1.60 eV along c.", "Up to 8 eV, the mean ε₂, smoothed by 0.1 eV, has peaks of 21 at 2.0 eV and 5.4 at 6.3 eV.", "Light of 589 nm lies above the direct gap, so the index there is the real part of a complex one, which we haven't tested and which can change fast with the wavelength. The mean index doesn't rise from 656 nm to 486, where it is 4.66 and 2.97, so it has no Abbe number.", "Sunlight (AM1.5G) offers 62.5 mA/cm² above the band gap of 0.59 eV, of which a film 500 nm thick on a mirror, with no reflection at its front, absorbs 33.6 by direct transitions. With only the radiative loss of a perfect absorber with that gap, a film's efficiency would be 9.6%. With so indirect a gap a real film also absorbs with a phonon's help, as silicon does, and could be far more efficient.", "Local fields would lower the index and the absorption most for light polarised perpendicular to its layers. In our tests on four layered semiconductors, that index less the one within the layers was 0.2 to 0.6 too high, so a large birefringence may be half the real one, and a small one many times too small or of the wrong sign. If p, d or f levels of Tl form a band edge, spin–orbit coupling mixes them, which can shrink the spread between polarisations. r²SCAN+rVV10 misplaces the f levels of La, so the transitions from or to them are unreliable.", "Spin–orbit coupling, which is left out, narrows the least direct gap by 0.39 eV, and may move the onsets by as much. A solar cell's efficiency could be far from this one.", "The onsets share the error of HSE06's gap. In our tests on 27 semiconductors to which it gave under 1 eV, HSE06 missed the measured gap by 0.2 eV on average.", "The remaining notes are on the crystal's structure and ground state.", "The crystal's relaxation began in space group C2/m with 6 atoms in the primitive cell, and ended within 0.03 Å of the higher symmetry of space group P-3m1."]}, "run_times": {"this_property": ["HSE06 single point (6 atoms, 72 k-points): 22 s on 16 vCPUs (Intel Xeon).", "r²SCAN+rVV10 single point with independent-particle optics (6 atoms, 192 k-points, 96-point k-mesh for the optics, 90 bands, k·p interpolation between the k-points): 85 s on 4 vCPUs (Intel Xeon).", "r²SCAN+rVV10 single point with independent-particle optics (6 atoms, 192 k-points, 1 k-point for the optics, 35 empty bands): 44 s on 4 vCPUs (Intel Xeon).", "Together these used 14 vCPU-minutes."]}}